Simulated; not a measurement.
{"material": "amorphous SiO₂/largely crystalline HfO₂ with an oxide layer of 75% Mo and 25% Tc", "family": "dipole layers between amorphous silica and largely crystalline hafnia", "design": {"dopant": "Tc", "codopant": "Mo", "share": 75}, "added_cations_1e14_per_cm2": {"Mo": 5.44, "Tc": 1.81}, "method": "Learned potentials made this structure. NEP89 quenched the two films, and PET-MAD relaxed them, and then, with every mass set to 25 u, melted the middle of the stack at 5000 K, held it at 3200 K for 4.5 ps, cooled it to 1400 K in 9 ps and then to 100 K, and relaxed it. r²SCAN at 500 eV (PAW, Γ point, dipole correction) then relaxed it for up to 12 steps, towards 0.12 eV/Å. Atoms tagged 0 stayed where the potentials put them, and those tagged 2 moved as one body. The undoped stacks' and crystalline oxides' values were calculated beforehand in the DFT code, with the same PAW files. A threshold shift is the vacuum step of a blank, which is the same stack with a layer of HfO₂, less this stack's. In trials with Tc alone, no chain of bonds joined the silica to the hafnia in 8 of 11 cells. The shift of such a cell is that of two separate faces with the oxide between them, and not of a bonded gate stack.", "check_against_measurements": "This method missed its check: for six elements, differences between mean shifts were 0.32 V off, where 0.25 was allowed and predicting no change gives 0.44. That supports a large change's direction, and not its size. The other quantities are unchecked. No measured shift was compared for Mo. No measured shift was compared for Tc.", "limits": "There is no silicon channel, gate metal or fixed charge, and the layer was put at the interface by hand. The potentials have no explicit long-range electrostatics. PET-MAD's energies favour large dipoles more than r²SCAN's do, so it probably exaggerates differences between layers. The slab's free faces can set its gap. The melt's height is fixed by an assumed volume for each oxide, which the added thickness mostly repeats.", "note": "This is one small glass. Its step scatters from glass to glass by 0.6 to 1.2 V, depending on the layer, so only the mean of many is a prediction. A state's shares are as the DFT code divides it among the atoms, and another division would give other shares.", "zero_of_the_shifts": "The blank only adds HfO₂ to HfO₂, which should shift nothing, yet its vacuum step lies 0.26 ± 0.05 V from that of the stack with no layer, for an unknown cause. So the zero of these shifts is unsure by about that much, and those from the blank were mostly more negative than the measured ones.", "r2SCAN": {"vacuum_step_hafnia_less_silica_eV": -2.377, "slab_gap_eV": 1.566, "highest_filled_state_shares": {"Si": 0.02, "O": 0.95, "Hf": 0.0, "Mo": 0.02, "Tc": 0.0}, "lowest_empty_state_shares": {"Si": 0.0, "O": 0.36, "Hf": 0.05, "Mo": 0.59, "Tc": 0.0}, "threshold_shift_V": 0.511, "largest_force_left_eV_per_angstrom": 0.939, "dopants": {"Mo": {"effective_coordination_number": 4.17, "oxygen_bond_angstrom": 1.799, "share_of_its_oxygens_on_Si": 0.33, "share_of_its_oxygens_on_Hf": 0.37}, "Tc": {"effective_coordination_number": 3.75, "oxygen_bond_angstrom": 1.707, "share_of_its_oxygens_on_Si": 0.12, "share_of_its_oxygens_on_Hf": 0.25}}, "Si_O_Si_bridges": 43, "oxygens_on_one_Si": 10, "O_O_bonds": 0}, "structure_from_the_learned_potentials": {"cell_angstrom": [10.5, 10.5, 31.0], "elements": "Si O O O O Si O Si O O O O O O O O Si O O O O Si Si O Si Si Si Si O O O O O O O O O Si O O O Si Si O O O Si O Si Si Si Si O O Si O O O O O O O Si Si O O Si Si O Si O O O O O O O Hf O O O O O O Hf Hf Hf Hf Hf Hf Hf O O Hf Hf Hf Hf Hf Hf Hf Hf Hf Hf O O O O O Hf O O O Hf O O Hf O O O O O O O O O O O O O Hf O O Hf O O O O O Hf O O O O O O Mo O O O Mo O O O O Mo Mo O O O Mo Tc O O O O O O O O O Tc O O O O O Mo", "tags": "000001100110010111111111100010001000000110111110011101001001010011111110221112121112121112222121111112212212211121221112221222122211222211122112111111111111111111111111111111111", "positions_angstrom": [[9.438, 1.567, 7.238], [3.667, 6.087, 7.398], [10.252, 8.343, 5.618], [7.912, 2.169, 7.391], [0.241, 3.894, 8.52], [8.062, 4.868, 11.59], [9.301, 2.108, 18.411], [0.986, 3.529, 7.146], [6.335, 0.138, 7.153], [6.622, 5.595, 11.357], [3.383, 10.087, 11.786], [3.45, 8.221, 8.921], [4.907, 9.695, 5.261], [1.405, 1.535, 10.977], [9.073, 8.654, 8.117], [0.237, 4.246, 12.9], [1.268, 5.176, 12.038], [5.789, 10.449, 10.899], [0.819, 5.236, 10.522], [9.229, 3.773, 15.068], [3.985, 6.772, 13.881], [6.16, 6.96, 10.605], [5.461, 1.49, 10.481], [1.781, 6.564, 15.455], [10.053, 4.911, 9.548], [6.342, 1.71, 7.508], [2.511, 9.424, 8.331], [1.383, 8.343, 5.821], [0.242, 4.358, 17.399], [2.467, 2.821, 7.268], [5.47, 8.047, 7.201], [5.261, 2.635, 6.692], [5.921, 2.411, 11.729], [9.355, 0.16, 6.458], [1.267, 4.969, 6.472], [10.402, 2.577, 6.382], [9.43, 6.233, 8.858], [3.481, 10.419, 5.673], [10.253, 1.352, 8.632], [1.592, 10.138, 9.433], [5.256, 6.42, 9.375], [2.72, 5.62, 6.151], [5.311, 2.803, 15.261], [8.797, 4.175, 10.298], [6.083, 1.911, 9.088], [5.199, 7.979, 11.477], [3.021, 3.421, 13.527], [7.583, 8.795, 5.873], [6.082, 9.27, 6.338], [2.88, 1.139, 11.519], [4.924, 9.508, 11.904], [8.979, 7.71, 9.453], [2.229, 6.995, 5.387], [9.687, 0.416, 10.858], [9.071, 9.065, 6.529], [2.196, 9.582, 5.102], [10.259, 1.622, 13.287], [1.453, 8.596, 7.427], [3.56, 4.339, 5.485], [7.398, 7.704, 9.894], [3.37, 10.364, 7.313], [9.783, 8.142, 10.772], [4.518, 7.212, 8.21], [3.714, 2.834, 6.172], [7.892, 0.958, 12.648], [7.9, 3.688, 12.689], [9.413, 0.466, 12.442], [7.073, 2.328, 12.852], [3.055, 1.91, 12.937], [0.463, 0.712, 9.92], [3.866, 1.704, 10.369], [3.457, 1.497, 5.242], [0.306, 9.856, 23.871], [3.811, 2.082, 24.079], [9.066, 3.537, 22.2], [7.976, 8.876, 20.192], [2.035, 3.484, 22.188], [7.31, 0.61, 25.46], [0.279, 3.554, 20.263], [7.305, 9.856, 23.873], [6.691, 6.448, 16.221], [5.597, 3.486, 22.251], [1.965, 6.024, 21.938], [5.557, 7.017, 25.891], [5.52, 2.194, 20.618], [3.809, 0.608, 25.458], [5.271, 7.328, 20.127], [7.258, 10.063, 21.738], [1.979, 7.502, 20.466], [2.058, 8.447, 24.355], [9.058, 3.2, 24.375], [9.056, 4.574, 25.844], [2.059, 1.76, 25.895], [7.264, 4.814, 21.765], [5.558, 8.447, 24.355], [0.336, 10.182, 21.782], [7.312, 9.727, 18.402], [9.156, 2.276, 20.464], [2.145, 2.182, 20.513], [3.765, 4.9, 21.719], [3.825, 10.071, 21.701], [7.307, 5.866, 25.47], [3.807, 5.867, 25.469], [9.08, 6.106, 22.258], [9.057, 7.016, 25.89], [5.556, 9.821, 25.822], [0.384, 1.954, 15.959], [2.056, 4.574, 25.844], [5.559, 3.199, 24.376], [0.369, 1.072, 20.342], [3.893, 3.47, 20.327], [2.13, 0.724, 22.019], [0.307, 5.866, 25.468], [0.121, 8.725, 20.364], [3.806, 4.607, 23.89], [0.309, 0.61, 25.458], [8.923, 0.745, 21.844], [5.628, 8.686, 21.96], [1.426, 7.711, 18.338], [0.307, 4.608, 23.889], [5.557, 4.575, 25.844], [7.308, 4.608, 23.889], [5.56, 5.957, 21.729], [0.308, 2.085, 24.08], [9.061, 9.819, 25.823], [2.056, 7.016, 25.889], [9.753, 7.254, 14.26], [3.808, 7.33, 24.074], [0.307, 7.33, 24.072], [9.058, 8.446, 24.356], [6.959, 0.706, 19.791], [5.612, 0.775, 22.043], [2.06, 3.199, 24.375], [9.059, 1.759, 25.897], [7.307, 7.33, 24.072], [7.31, 2.084, 24.081], [5.35, 9.819, 13.512], [3.868, 0.988, 20.196], [0.324, 4.818, 21.803], [5.561, 1.759, 25.898], [2.059, 9.821, 25.824], [2.002, 8.716, 22.175], [0.551, 8.892, 15.969], [3.803, 9.855, 23.87], [4.409, 3.711, 14.29], [0.058, 3.074, 14.331], [5.718, 3.601, 16.583], [9.041, 8.67, 22.3], [2.715, 4.468, 12.325], [0.354, 2.696, 17.621], [2.36, 8.944, 14.131], [9.845, 9.6, 13.094], [9.129, 8.921, 17.869], [4.539, 1.366, 15.651], [5.583, 5.483, 17.077], [5.31, 10.216, 15.321], [0.021, 6.322, 20.25], [1.88, 3.54, 14.685], [5.802, 5.745, 18.845], [9.128, 7.38, 20.865], [0.409, 8.952, 17.616], [6.764, 10.206, 16.364], [5.888, 8.53, 18.618], [3.638, 8.698, 20.22], [7.291, 3.343, 20.333], [1.403, 6.709, 12.579], [4.3, 9.129, 16.063], [6.537, 2.217, 14.382], [3.56, 6.228, 20.107], [7.524, 8.109, 12.931], [2.389, 7.264, 14.063], [1.021, 10.453, 18.048], [7.691, 6.431, 20.289], [1.915, 2.409, 18.45], [4.03, 6.04, 16.72], [9.076, 6.0, 12.049], [9.184, 7.798, 12.754]]}, "structure_after_r2SCAN": {"cell_angstrom": [10.5, 10.5, 31.0], "elements": "Si O O O O Si O Si O O O O O O O O Si O O O O Si Si O Si Si Si Si O O O O O O O O O Si O O O Si Si O O O Si O Si Si Si Si O O Si O O O O O O O Si Si O O Si Si O Si O O O O O O O Hf O O O O O O Hf Hf Hf Hf Hf Hf Hf O O Hf Hf Hf Hf Hf Hf Hf Hf Hf Hf O O O O O Hf O O O Hf O O Hf O O O O O O O O O O O O O Hf O O Hf O O O O O Hf O O O O O O Mo O O O Mo O O O O Mo Mo O O O Mo Tc O O O O O O O O O Tc O O O O O Mo", "tags": "000001100110010111111111100010001000000110111110011101001001010011111110221112121112121112222121111112212212211121221112221222122211222211122112111111111111111111111111111111111", "positions_angstrom": [[9.438, 1.567, 7.238], [3.667, 6.087, 7.398], [10.252, 8.343, 5.618], [7.912, 2.169, 7.391], [0.241, 3.894, 8.52], [8.094, 4.898, 11.578], [8.986, 1.835, 18.539], [0.986, 3.529, 7.146], [6.335, 0.138, 7.153], [6.636, 5.589, 11.361], [3.412, 10.019, 11.834], [3.45, 8.221, 8.921], [4.907, 9.695, 5.261], [1.448, 1.497, 11.018], [9.073, 8.654, 8.117], [0.323, 4.442, 12.969], [1.405, 5.207, 11.989], [5.832, 10.473, 11.008], [0.863, 5.188, 10.501], [9.359, 4.093, 15.145], [3.854, 7.407, 13.877], [6.18, 6.958, 10.616], [5.494, 1.491, 10.513], [1.85, 6.496, 15.376], [10.067, 4.908, 9.549], [6.342, 1.71, 7.508], [2.511, 9.424, 8.331], [1.383, 8.343, 5.821], [-0.102, 4.231, 17.806], [2.467, 2.821, 7.268], [5.47, 8.047, 7.201], [5.261, 2.635, 6.692], [5.963, 2.488, 11.708], [9.355, 0.16, 6.458], [1.267, 4.969, 6.472], [10.402, 2.577, 6.382], [9.43, 6.233, 8.858], [3.481, 10.419, 5.673], [10.253, 1.352, 8.632], [1.596, 10.144, 9.434], [5.263, 6.442, 9.389], [2.72, 5.62, 6.151], [5.395, 2.874, 15.248], [8.823, 4.163, 10.308], [6.087, 1.87, 9.096], [5.3, 7.987, 11.545], [3.06, 3.347, 13.532], [7.583, 8.795, 5.873], [6.082, 9.27, 6.338], [2.917, 1.074, 11.552], [4.97, 9.498, 11.983], [8.986, 7.711, 9.433], [2.229, 6.995, 5.387], [9.698, 0.507, 10.87], [9.071, 9.065, 6.529], [2.196, 9.582, 5.102], [10.222, 1.766, 13.311], [1.453, 8.596, 7.427], [3.56, 4.339, 5.485], [7.431, 7.706, 9.932], [3.37, 10.364, 7.313], [9.828, 8.213, 10.721], [4.518, 7.212, 8.21], [3.714, 2.834, 6.172], [7.898, 1.016, 12.633], [7.971, 3.745, 12.72], [9.436, 0.584, 12.454], [7.107, 2.395, 12.836], [3.136, 1.829, 12.977], [0.484, 0.733, 9.925], [3.896, 1.65, 10.408], [3.457, 1.497, 5.242], [-0.076, 9.487, 24.057], [3.428, 1.713, 24.265], [8.686, 3.154, 22.375], [7.503, 8.392, 20.4], [1.664, 3.104, 22.373], [6.927, 0.241, 25.646], [-0.09, 3.167, 20.472], [6.922, 9.487, 24.059], [6.982, 6.592, 16.827], [5.223, 3.115, 22.438], [1.603, 5.632, 22.173], [5.174, 6.648, 26.077], [5.15, 1.816, 20.799], [3.426, 0.239, 25.645], [4.852, 7.014, 20.309], [6.882, 9.672, 21.916], [1.586, 7.106, 20.703], [1.675, 8.078, 24.542], [8.675, 2.831, 24.561], [8.673, 4.205, 26.031], [1.676, 1.391, 26.081], [6.908, 4.423, 21.935], [5.175, 8.078, 24.541], [-0.061, 9.81, 21.956], [6.943, 9.355, 18.563], [8.792, 1.893, 20.591], [1.764, 1.81, 20.667], [3.409, 4.527, 21.902], [3.437, 9.712, 21.888], [6.924, 5.497, 25.656], [3.424, 5.498, 25.656], [8.683, 5.75, 22.486], [8.674, 6.647, 26.077], [5.173, 9.452, 26.008], [0.157, 2.085, 16.057], [1.673, 4.205, 26.03], [5.176, 2.83, 24.562], [-0.009, 0.673, 20.494], [3.529, 3.099, 20.52], [1.739, 0.349, 22.186], [-0.076, 5.497, 25.655], [-0.284, 8.344, 20.564], [3.423, 4.238, 24.076], [-0.074, 0.241, 25.645], [8.541, 0.36, 21.998], [5.223, 8.323, 22.177], [1.09, 7.316, 18.595], [-0.076, 4.239, 24.075], [5.174, 4.206, 26.03], [6.925, 4.24, 24.075], [5.227, 5.588, 21.854], [-0.075, 1.716, 24.266], [8.678, 9.45, 26.01], [1.674, 6.647, 26.075], [10.23, 7.286, 13.997], [3.425, 6.961, 24.26], [-0.076, 6.961, 24.258], [8.675, 8.076, 24.542], [6.632, 0.322, 19.962], [5.247, 0.405, 22.219], [1.677, 2.83, 24.562], [8.676, 1.39, 26.083], [6.924, 6.96, 24.259], [6.927, 1.715, 24.267], [5.363, 9.846, 13.603], [3.496, 0.616, 20.382], [-0.047, 4.438, 22.0], [5.178, 1.39, 26.084], [1.676, 9.452, 26.01], [1.609, 8.346, 22.381], [0.163, 8.374, 16.203], [3.42, 9.486, 24.057], [4.439, 3.723, 14.278], [0.058, 3.243, 14.342], [5.852, 3.746, 16.509], [8.638, 8.289, 22.48], [2.771, 4.371, 12.314], [0.02, 2.551, 17.789], [1.802, 9.094, 14.258], [9.835, 9.689, 13.066], [8.825, 8.629, 18.16], [4.626, 1.475, 15.741], [5.651, 5.549, 17.172], [5.173, 10.239, 15.401], [-0.317, 5.929, 20.498], [1.914, 3.423, 14.696], [5.383, 5.537, 18.966], [8.737, 6.972, 21.048], [0.092, 8.557, 17.837], [6.516, 9.974, 16.569], [5.439, 8.273, 18.822], [3.225, 8.342, 20.426], [6.913, 2.957, 20.506], [1.696, 6.756, 12.359], [3.952, 9.31, 16.012], [6.607, 2.278, 14.378], [3.179, 5.866, 20.332], [7.705, 8.023, 13.094], [2.177, 7.468, 14.045], [0.775, 10.055, 18.152], [7.459, 5.9, 20.387], [1.554, 2.122, 18.63], [4.282, 6.213, 16.437], [9.1, 6.066, 11.953], [9.331, 7.859, 12.659]]}, "run_times": ["melt and quench of 2 cells with the learned potential PET-MAD, 64 runs (177 atoms): 2,484 to 8,202 s each on 4 vCPUs (AMD EPYC, Intel Xeon).", "r²SCAN relaxation, 128 runs (177 atoms): 149 to 1,150 s each on 16 vCPUs (AMD EPYC, Intel Xeon).", "HSE06 single point, 4 runs (177 atoms): 838 to 1,922 s each on 16 vCPUs (AMD EPYC, Intel Xeon)."]}